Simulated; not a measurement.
{"material": "amorphous Ge₃₅Sb₇Se₅₈", "family": "selector and phase-change alloys", "design": {"base": "Se", "second": "Ge", "second_percent": 35, "third": "Sb", "third_percent": 7, "fourth": null, "fourth_percent": 0}, "nominal_atomic_percent": {"Ge": 35.0, "Sb": 7.0, "Se": 58.0}, "method": "A learned potential (a NEP) cooled 6 melts of about 100 atoms (starting temperature 1200 K) at 0.7 K/ps, under 0.3 GPa, and another, PET-MAD, annealed them. r²SCAN+rVV10 then relaxed each glass's atoms and volume at 0 K. The melts were cooled under a load, which was chosen to bring six trial glasses near their measured densities. So fast a quench leaves more disorder than a real glass has, and the composition may really crystallise or unmix. VASP then calculated the cells in r²SCAN+rVV10 at one k-point, without spin. A cell counts as relaxed if no force is over 0.15 eV/Å. A learned potential proposes how the ions follow a strain or a field, and directions in which it slides are pinned. That can leave one cell's modulus a fifth too high. The moduli are Voigt's averages, an upper bound. Neighbours are counted within 0.4 Å of the sum of their covalent radii but not across four-membered rings, and their means are over the atoms. The mean bond length averages each kind of bond's median. The formation energy is from the elements' crystals and molecules, whose runs had their own cutoff and k-meshes, with no correction. The electrons' responses are plain r²SCAN's. The spectrum is of independent electrons on a finer mesh, with the empty bands raised by HSE06's shift. Tauc's line is fitted where α is 100,000 to 400,000 per cm. The index is at 1550 nm, from that spectrum alone. The index leaves out the defects' absorption, below the Tauc gap or under 0.25 eV in r²SCAN. A nearly gapless cell's index can be a fifth from the others'.", "check_against_measurements": {"summary": "Against measurements on chalcogenide films and glasses, this method's mean error, and its root-mean-square error in a change, were: density 3% low and 4% (32 cases, and 1 with no value); Young's modulus 14% low and 20% (32 cases); index 7% high and 11% (18 cases); dielectric constant κ 4% high and 24% (8 cases, and 2 with no value); Tauc gap 22% low and 29% (27 cases). Over amorphous materials of all sorts, they were 1% high and 2% for 50 bond lengths, and 1% high and 13% for 53 coordination numbers. Between like materials the Tauc gap did no better than predicting no change. There were too few cases to judge dielectric constant κ. No formation energy or thermal conductivity was compared.", "properties": {"density": {"bar": "met", "least_change_taken_as_resolved": "10%"}, "Young's modulus": {"bar": "missed, with an error in a change of 20%, against a bar of 13% and 44% for predicting no change", "least_change_taken_as_resolved": "22%"}, "refractive index": {"bar": "missed, with an error in a change of 11%, against a bar of 3.5% and 22% for predicting no change", "least_change_taken_as_resolved": "13%"}, "mean bond length": {"bar": "missed, with an error in a change of 2.7% among films, against a bar of 2% and 22% for predicting no change", "least_change_taken_as_resolved": "4%"}, "mean coordination number": {"bar": "missed, with an error in a change of 13% (15% among films), against a bar of 10% and 69% for predicting no change", "least_change_taken_as_resolved": "17%"}}, "failed": {"Tauc gap, between like materials": "an error in a change of 29%, against a bar of 9% and 24% for predicting no change"}}, "remarks": ["Tauc's line is fitted to the cells' mean r²SCAN spectrum of independent electrons, raised by that much, where α is 100,000 to 400,000 cm⁻¹."], "density_g_per_cm3": {"mean": 4.68, "standard_error": 0.027, "cells": 6}, "youngs_modulus_gpa": {"mean": 21.831, "standard_error": 0.712, "cells": 6}, "refractive_index": {"mean": 3.015, "standard_error": 0.034, "cells": 4}, "static_dielectric_constant": {"mean": 16.508, "standard_error": 0.911, "cells": 4}, "tauc_gap_ev": {"mean": 1.338, "standard_error": 0.049, "cells": 4}, "mean_coordination": {"mean": 2.771, "standard_error": 0.022, "cells": 6}, "mean_bond_length_angstrom": {"mean": 2.472, "standard_error": 0.011, "cells": 6}, "formation_energy_ev_per_atom": {"mean": -0.168, "standard_error": 0.002, "cells": 6}, "reuss_lower_bound_on_youngs_modulus_gpa": 19.239, "neighbours": {"Ge": {"Ge": {"number": 0.249, "median_distance_angstrom": 2.568}, "Sb": {"number": 0.053, "median_distance_angstrom": 2.76}, "Se": {"number": 3.201, "median_distance_angstrom": 2.432}}, "Sb": {"Ge": {"number": 0.262, "median_distance_angstrom": 2.76}, "Sb": {"number": 0.095, "median_distance_angstrom": 2.919}, "Se": {"number": 2.833, "median_distance_angstrom": 2.644}}, "Se": {"Ge": {"number": 1.934, "median_distance_angstrom": 2.432}, "Sb": {"number": 0.344, "median_distance_angstrom": 2.644}}}, "spectrum": {"note": "Near and below the gap it includes the defect states that so fast a quench leaves.", "photon_energy_ev": [0.3, 0.8, 1.3, 1.8, 2.3, 2.8, 3.3, 3.8, 4.3], "epsilon_2": [0.0, 0.019, 0.625, 1.939, 4.781, 7.321, 9.058, 9.815, 10.341]}, "notes_on_the_results": {"remarks": ["HSE06's highest filled and lowest empty levels at Γ, which may be a defect's, lie 1.40, 1.28, 1.62, 0.86 eV apart in the cells. It puts the six levels on each side of the gap 0.43 eV further apart, on average, than r²SCAN does.", "The cells' own indices are 2.995, 3.082, 2.927, 3.056, and those cells' mean density is 4.655 g/cm³."]}, "run_times": ["melt and quench on a learned NEP in LAMMPS, and an anneal on PET-MAD-S 1.6, 6 runs (96 to 101 atoms): 908 to 1,240 s each on 4 vCPUs (AMD EPYC).", "r²SCAN+rVV10 relaxation in VASP, 6 runs (96 to 101 atoms): 387 to 2,186 s each on 16 vCPUs (AMD EPYC, Intel Xeon).", "r²SCAN response to a field in VASP, 4 runs (96 to 101 atoms): 1,468 to 3,303 s each on 16 vCPUs (AMD EPYC, Intel Xeon).", "r²SCAN+rVV10 force constants in VASP, 4 runs (96 to 101 atoms): 445 to 732 s each on 16 vCPUs (AMD EPYC, Intel Xeon).", "r²SCAN+rVV10 elastic constants in VASP, 6 runs (96 to 101 atoms): 848 to 1,422 s each on 16 vCPUs (AMD EPYC).", "HSE06 levels in VASP, 4 runs (96 to 101 atoms): 165 to 218 s each on 16 vCPUs (AMD EPYC).", "r²SCAN optical spectrum in VASP, 4 runs (96 to 101 atoms): 406 to 507 s each on 16 vCPUs (AMD EPYC)."]}